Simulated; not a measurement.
{"formula": "InSe3", "space_group": "P1", "property": "band gap under pressure", "method": {"name": "r²SCAN+rVV10, from cells of slightly less and more volume with the shape and atoms relaxed, at 0 K", "program": "dft", "known_error": "In our tests of r²SCAN on nine mostly stiff crystals without moments, the gap's dE/d ln V was on average 1.0 eV from the measured one and its dE/dP 7 meV per GPa, though a soft crystal's error per GPa can be many times that."}, "notes": ["Its molecules, chains or layers are only weakly bound to one another, so the modulus, and any slope per GPa, is rough."], "caution": "Some of these results are doubtful; see the notes after them.", "values": {"gap_slope_with_pressure_meV_per_GPa": -21.1, "gap_slope_with_log_volume_eV": 0.39, "least_direct_gap_slope_with_log_volume_eV": 0.14, "hydrostatic_bulk_modulus_GPa": 18.3}, "structure": {"cell": {"a": 3.958, "b": 7.091, "c": 8.586, "alpha": 71.81, "beta": 88.46, "gamma": 80.68}, "sites": [["In", "1a", 0, 0, 0], ["In", "1a", 0.4626, 0.276, 0.6024], ["Se", "1a", 0.033, 0.3248, 0.2339], ["Se", "1a", 0.3261, 0.5425, 0.3147], ["Se", "1a", 0.4531, 0.0375, 0.2218], ["Se", "1a", 0.5684, 0.7863, 0.912], ["Se", "1a", 0.5727, 0.9018, 0.621], ["Se", "1a", 0.9267, 0.3548, 0.7749]], "relaxed_in": "r²SCAN+rVV10", "starting_structure": "a calculated one from the Alexandria database"}, "ground_state": {"method": "r²SCAN+rVV10", "program": "dft", "energy_above_hull_meV_per_atom": 84, "band_gap_eV": 0.45, "magnetic_order": "none"}, "notes_on_the_results": {"notes": ["With 2% less and more volume (steps of 0.02 in ln V), and the shape and atoms relaxed, the pressure changes by +0.38 and −0.35 GPa, which is a bulk modulus of 18.3 GPa. Each 1% of volume changes a by 0.19%, b by 0.56% and c by 0.49%, and the angles too.", "The r²SCAN+rVV10 gap changes by −6 meV when squeezed and by +9 meV when stretched, so dE/d ln V is 0.39 eV and dE/dP is −21.1 meV per GPa.", "The least direct gap changes by −1 meV when squeezed and by +5 meV when stretched, so its dE/d ln V is 0.14 eV and its dE/dP is −7.4 meV per GPa. The two sides differ, so that slope is rough.", "A slope of under 1 eV in the volume is within the method's error, so even its sign is unsure.", "The remaining notes are on the crystal's structure and ground state.", "Another structure of this formula, one from Alexandria in space group P1 too but with its atoms arranged differently, lies 22 meV per atom below the crystal.", "In r²SCAN+rVV10, a gap as narrow as this crystal's is often half the real one, or less."]}, "run_times": {"this_property": ["r²SCAN+rVV10 relaxation in a fixed cell, 11 runs (8 atoms, 192 k-points): from 13 s (1 step) to 68 s (8 steps) on 16 vCPUs (AMD EPYC), summing to 8.7 min.", "r²SCAN+rVV10 single point with band energies, 3 runs (8 atoms, bands at 88 k-points): from 14 s (112 k-points) to 15 s (96 k-points) on 16 vCPUs (AMD EPYC), summing to 43 s.", "Together these used 2.5 vCPU-hours."]}}